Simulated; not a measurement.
{"fragment": "Al(dmap)I", "formula": "AlC5H12NOI", "abbreviations": {"dmap": "1-dimethylamino-2-propoxide, C5H12NO"}, "face": "θ-CuAl₂(101)", "about": "Part of a network of reactions for the thermal atomic layer deposition of CuAl2 on itself. The slab was cut from the crystal at rev-vdW-DF2's lattice (a = 6.044, c = 4.870 Å), and is 6.3 Å thick, with its lowest 42% of atoms held and Al and Cu outermost. In rev-vdW-DF2 its surface energy is 20% above that of the lowest face that was tried, (001), at chemical potentials midway between those of the film's equilibria with its two neighbouring solids. In rev-vdW-DF2's tests of this slab with Cl, CO and an adatom, a finer k-mesh than the energies' moved an energy of adsorption by up to 0.03 eV (2.5%), a wider cell (where the site was the same) by 0.01 eV (1.1%), and more held layers by 0.11 eV (10.4%), where the percentages are of those energies' mean size. By rev-vdW-DF2's static energies this ending would take up more Al even at the film's Al-poor limit, so a lone fragment here binds to a face that would probably be partly covered. The film is taken to be this form of the crystal, though it may grow in another, or be amorphous.", "method": "Plane-wave PAW DFT. rev-vdW-DF2 made the structures and vibrations, from starts that learned potentials proposed, and r²SCAN+rVV10, optB88-vdW and RPBE are single points on those structures. optB88-vdW is close kin to rev-vdW-DF2, so their agreement shows little, and RPBE has no dispersion, so it binds large fragments too weakly. A star marks what is adsorbed. Each fragment is alone in its cell on a clean face, where a film that grows is crowded and rough. Energies are electronic, with no zero-point energy unless they say so. The slab is Al48Cu24, with its lowest 30 atoms held, in a cell of 1.41 nm² by 25 Å, with a dipole correction. Its k-mesh is 2×2 shifted for structures and 3×3 shifted for energies, which are extrapolated from a Gaussian smearing of 0.2 eV. Each energy had a search for lower electronic states. rev-vdW-DF2's also tested for a magnet, and the other methods have spin only where it found one. Free molecules and solids were relaxed in rev-vdW-DF2 too, in cells and meshes of their own, and each method has one cutoff for them and the slab. Atoms count as bonded within 1.22 times the sum of their covalent radii plus 0.1 Å, and hollows of different stacking aren't told apart. Wavenumbers are with the slab held still, so by the reduced mass the stretch of a bond to one of its atoms is too low, by up to about half where that atom is much the lighter.", "search": "The learned potential PET-MAD relaxed 112 starts, which were made by docking it at random sites. It then tried 96 changes to the lowest. Another learned potential relaxed 144 more starts. DFT relaxed 5 of the proposed structures.", "known_errors": ["Against 9 binding energies of H, O and small molecules on Ru, Rh and Ir, derived from measurements, the mean absolute error was 0.33 eV (29% of the mean size) in rev-vdW-DF2, 0.49 (43%) in r²SCAN+rVV10, 0.33 (29%) in optB88-vdW and 0.29 (25%) in RPBE. In rev-vdW-DF2, all of them were too strong. RPBE's error is mostly that of NH₃ and two alkanes, which it binds too weakly or not at all. In rev-vdW-DF2, 7 differences between them of over 0.2 eV (0.61 on average) were 25% off, and 100% had the right sign. So rev-vdW-DF2 missed our pass mark (0.2 eV and 25%, with differences under 50% off and 85% right in sign). Trends between faces are barely tested. No measured case had a halogen, a precursor or a large ligand, or was on Mo or a compound.", "In all 26 whole reactions that were checked against tabulated enthalpies (of metal halides, carbonyls and RuO₄), all four methods put the way from the gaseous precursor to the film too far uphill, by a mean 1.6 to 1.9 eV a molecule (47% to 57% of the mean size). Their spread doesn't show this error, and how it's shared among the steps is unknown.", "A random 75 early fragments were searched again, about three times as hard and from another seed. In rev-vdW-DF2 that found a state over 0.1 eV lower (3% of a mean formation energy) in 6 of them, by at most 0.8 eV. The larger ones among them had had about 50 to 65 starts on PET-MAD, where later ones have 112."], "first_starts_that_became_something_else_on_PET-MAD": {"Al(dmap)* + I*": 10}, "formation_energy_eV": {"reaction": "Al(solid) + 5 CH4(g) + H2O(g) + NH3(g) + HI(g) → Al(dmap)I* + 7 H2(g)", "rev-vdW-DF2": 0.32, "r²SCAN+rVV10": 0.46, "optB88-vdW": -0.03, "RPBE": 3.0, "range": "3.03 eV, 318% of their mean size (0.49 eV without RPBE)", "signs": "too near zero to tell"}, "in_rev-vdW-DF2": {"bonded": "Al to 1 Al and 1 Cu; O to 1 Al", "bonds_to_the_slab_Å": {"Al1–Cu(s)": [2.33], "Al1–Al(s)": [2.88], "O8–Al(s)": [1.89]}, "own_bonds_Å": {"C2–C6": 1.52, "Al1–O8": 1.88, "C6–O8": 1.46, "C6–C9": 1.54, "Al1–N12": 2.08, "C9–N12": 1.5, "N12–C13": 1.48, "N12–C17": 1.49, "Al1–I21": 2.58}, "bader_charge_e": 0.23, "bader_charges_e": {"Al1": 1.95, "C2": 0.02, "C6": 0.45, "O8": -1.43, "C9": 0.27, "N12": -1.12, "C13": 0.29, "C17": 0.27, "I21": -0.74}, "work_function_eV": {"clean": 4.6, "with_it": 3.4}, "d_band_centre_of_the_bonded_atoms_when_clean_eV": -3.3, "largest_move_of_a_slab_atom_Å": 0.13, "poses_and_their_eV_above_it_on_the_structures_mesh": [["Al to 1 Al and 1 Cu; O to 1 Al", 0.0], ["Al to 1 Al and 1 Cu; O to 1 Al", 0.03], ["Al to 1 Al and 1 Cu; O to 1 Al", 0.11]], "structure_Å": "Al1 0.00 0.00 1.85; C2 2.72 -2.45 3.38; H3 3.12 -1.45 3.60; H4 2.79 -3.08 4.28; H5 3.33 -2.91 2.59; C6 1.28 -2.34 2.91; H7 0.91 -3.34 2.59; O8 1.18 -1.46 1.76; C9 0.36 -1.75 3.99; H10 0.90 -0.95 4.53; H11 0.07 -2.52 4.72; N12 -0.85 -1.13 3.38; C13 -1.61 -0.35 4.40; H14 -0.96 0.42 4.82; H15 -2.46 0.13 3.91; H16 -1.97 -1.02 5.19; C17 -1.75 -2.18 2.83; H18 -2.62 -1.71 2.35; H19 -2.09 -2.84 3.64; H20 -1.22 -2.78 2.08; I21 1.07 1.91 3.21; Cu(s) -0.71 -0.08 -0.36; Al(s) 1.01 -1.88 -0.07"}, "run_times": ["a search for a fragment's poses with the learned potential PET-MAD (93 atoms): 586 s on 16 vCPUs (AMD EPYC).", "relaxations with a learned potential, and not DFT (93 atoms): 20 s on one shared H100.", "rev-vdW-DF2 relaxation of a slab, 6 runs (72 to 93 atoms): 53 to 202 s each on 16 vCPUs (AMD EPYC, Intel Xeon).", "rev-vdW-DF2 single point on a slab, with a search for lower electronic states, 3 runs (72 to 93 atoms): 18 to 528 s each on 16 vCPUs (AMD EPYC, Intel Xeon).", "r²SCAN+rVV10 single point on a slab, with a search for lower electronic states, 2 runs (72 to 93 atoms): 253 to 322 s each on 16 vCPUs (Intel Xeon).", "optB88-vdW single point on a slab, with a search for lower electronic states, 2 runs (72 to 93 atoms): 32 to 84 s each on 16 vCPUs (Intel Xeon).", "RPBE single point on a slab, with a search for lower electronic states, 2 runs (72 to 93 atoms): 27 to 49 s each on 16 vCPUs (AMD EPYC).", "rev-vdW-DF2 force constants of an adsorbate by finite differences in the DFT code, 4 runs (93 atoms): 465 to 933 s each on 16 vCPUs (AMD EPYC, Intel Xeon)."]}